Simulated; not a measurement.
{"formula": "SrBiO3", "space_group": "R3", "property": "surface energy and band edges", "of": {"face": "(0 1 -1 2)", "terminations": ["O, with SrO at 0.39 Å beneath it as cut", "O, with O at 0.16 Å and Sr at 0.30 Å beneath it as cut"]}, "method": {"name": "r²SCAN on a slab", "program": "dft"}, "notes": ["The cut breaks 5.3 Bi–O (2.13 to 2.37 Å) and 5.3 Sr–O (2.40 to 2.53 Å) bonds per nm², for the two new faces together.", "The slab's two sides differ, so its energy and stress are their means, and any pair of numbers is in the order of the terminations.", "The slab is bare and stoichiometric. A learned potential (PET-OMat) chose its cut.", "The values leave out spin–orbit coupling.", "The remaining notes are on the crystal's structure and ground state.", "The gap in r²SCAN is typically 20 to 30% too narrow, by our tests."], "caution": "Some of these results are doubtful; see the notes after them.", "structure": {"cell": {"a": 6.001, "c": 15.801}, "sites": [["Sr", "3a", 0, 0, 0], ["Sr", "3a", 0, 0, 0.2686], ["Bi", "3a", 0, 0, 0.4842], ["Bi", "3a", 0, 0, 0.7834], ["O", "9b", 0.0628, 0.388, 0.066], ["O", "9b", 0.068, 0.7305, 0.55]], "relaxed_in": "r²SCAN", "starting_structure": "a calculated one from the Alexandria database", "slab": {"atoms": 50, "thickness_A": 21.7, "surface_cell": {"a": 6.0, "b": 6.3, "gamma": 90.0}}}, "values": {"mean_surface_energy_J_per_m2": null, "ionisation_energy_eV": null, "electron_affinity_eV": null}, "ground_state": {"method": "r²SCAN", "program": "dft", "energy_above_hull_meV_per_atom": 39, "magnetic_order": "none"}, "notes_on_the_results": {"notes": ["Those differ slightly, which adds to the error of any difference between the runs, and can by itself fail a check.", "As cut, the slab has an electric field inside, from a polar cut or from charge that passes between its sides, and it wasn't relaxed. Another termination of this face needn't have one. Such a field tilts a slab's levels, and makes its energy depend on its thickness. So its figures are unreliable, and none is given as a value.", "The remaining notes are on the crystal's structure and ground state.", "The crystal lies 39 meV per atom above another structure of this formula, a measured one (COD 1008815) in space group P2_1/c."], "on_the_method": {"known_error": "None applies, since it gives no value."}}, "run_times": {"this_property": ["The learned potential PET-OMat, first guess at the structure, which DFT may not use (10 atoms): 11 s on 4 vCPUs (AMD EPYC).", "The learned potential PET-OMat, screening and relaxations of candidate slabs, 6 runs (at most 128 atoms): from 66 s (1 face) to 5.9 min (14 faces) on 16 vCPUs, summing to 15 min.", "r²SCAN single point, 28 runs: from 12 s (20 atoms, 64 k-points) to 14 min (120 atoms, 36 k-points, cell with vacuum) on 16 vCPUs (AMD EPYC), summing to 72 min.", "r²SCAN single point, 9 runs: from 12 s (10 atoms, 80 k-points) to 35 s (40 atoms, 4 k-points, cell with vacuum) on 4 vCPUs (AMD EPYC), summing to 2.8 min.", "r²SCAN single point, 2 runs (40 atoms, cell with vacuum): 27 s (16 k-points) and 80 s (81 k-points) on 16 vCPUs (AMD EPYC).", "r²SCAN relaxation in a fixed cell, 5 runs (cell with vacuum): from 32 s (40 atoms, 6 k-points, 7 steps) to 13 min (120 atoms, 18 k-points, 10 steps) on 16 vCPUs (AMD EPYC), summing to 21 min.", "r²SCAN single point with band energies (60 atoms, 12 k-points, bands at 20 k-points, cell with vacuum): 93 s on 16 vCPUs (AMD EPYC).", "r²SCAN single point with band energies, 2 runs (10 atoms, bands at 1 k-point): 6 s (50 k-points) and 8 s (4×4×4 k-mesh) on 4 vCPUs (AMD EPYC).", "HSE06 single point with band energies (10 atoms, 4×4×4 k-mesh, bands at 1 k-point): 19 s on 16 vCPUs (AMD EPYC).", "HSE06 single point (40 atoms, 4 k-points, cell with vacuum): 45 s on 16 vCPUs (AMD EPYC).", "Together these used 30 vCPU-hours.", "These runs were for 9 cuts of its faces together."]}}